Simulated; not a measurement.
{"formula": "EuCu4Al8", "space_group": "I4/mmm", "property": "surface energy and work function", "of": {"face": "(1 1 0)", "termination": "half a plane of EuCu2, with 2 Al at 1.38 Å beneath it as cut"}, "method": {"name": "r²SCAN on a slab", "program": "dft", "known_error": "In our r²SCAN tests on four faces of Fe and Ni, work functions were 0.25 to 1.0 eV too low, and Fe's mean surface energy matched measurement; other magnets' are untested."}, "notes": ["The slab was started in the crystal's magnetic order, and no other was tried at the face.", "The surface stress is rough: in our test on one face of a metal, it went from 0.8 to 1.9 N/m with the mesh and the thickness.", "The moments are sizes, for each element's outermost atoms, however deep those lie. Each is within a sphere whose radius is about 0.4 of its atom's shortest bond, so a change in that bond at the face changes the value by that alone.", "The cut leaves half of one plane on each side, and a face that ends in a whole plane can have very different values.", "The cut breaks 25.2 Cu–Al (2.56 to 2.69 Å), 18.9 Eu–Al (3.06 to 3.21 Å), 12.6 Eu–Cu (3.36 Å) and 6.3 Al–Al (2.75 Å) bonds per nm², for the two new faces together.", "The slab is bare and stoichiometric. A learned potential (PET-OMat) chose its cut and starting positions, from which r²SCAN relaxed it. A reconstruction may have been missed, and no other thickness was tried.", "The remaining notes are on the crystal's structure and ground state.", "r²SCAN puts Eu's filled 4f levels too high, which narrows the gap of a compound of divalent Eu or closes it, and its volume can be 5% too small. It also binds trivalent Eu too weakly, by about 0.6 eV for each Eu atom beyond its usual error, in our test against measurement.", "r²SCAN can choose the wrong magnetic order in a metal."], "values": {"surface_energy_J_per_m2": 1.41, "work_function_eV": 3.26, "tensile_surface_stress_averaged_over_directions_N_per_m": 1.3, "outer_atoms_move_out_from_slab_middle_A": {"Cu": -0.33, "Eu": 0.12}, "moment_within_spheres_of_topmost_atoms_μB": {"Eu": 6.89}, "their_moment_within_spheres_in_the_crystal_μB": {"Eu": 6.73}}, "structure": {"cell": {"a": 8.793, "c": 5.109}, "sites": [["Eu", "2a", 0, 0, 0], ["Cu", "8f", 0.25, 0.25, 0.25], ["Al", "8i", 0.3482, 0, 0], ["Al", "8j", 0.2788, 0.5, 0]], "relaxed_in": "r²SCAN", "starting_structure": "a calculated one from the Materials Project", "slab": {"atoms": 52, "thickness_A": 12.4, "surface_cell": {"a": 5.11, "b": 12.44, "gamma": 90.0}}}, "ground_state": {"method": "r²SCAN", "program": "dft", "energy_above_hull_meV_per_atom": 0, "magnetic_order": "antiferromagnetic"}, "notes_on_the_results": {"notes": ["Another cut of this face gives 1.36 J/m², as the mean of its two sides."]}, "run_times": {"this_property": ["The learned potential PET-OMat, first guess at the structure, which DFT may not use (26 atoms): 10 s on 4 vCPUs (AMD EPYC).", "The learned potential PET-OMat, screening and relaxations of candidate slabs, 4 runs: from 44 s (at most 96 atoms, 1 face) to 2.1 min (at most 155 atoms, 5 faces) on 16 vCPUs (Intel Xeon), summing to 5.2 min.", "r²SCAN relaxation in a fixed cell, 5 runs (spin-polarised, cell with vacuum): from 3.0 min (52 atoms, 24 k-points, 4 steps) to 8.4 min (78 atoms, 20 k-points, 4 steps) on 16 vCPUs (Intel Xeon), summing to 24 min.", "r²SCAN single point, 8 runs (spin-polarised): from 2.3 min (52 atoms, 55 k-points, cell with vacuum) to 15 min (78 atoms, 42 k-points, cell with vacuum) on 16 vCPUs (Intel Xeon), summing to 46 min.", "Together these used 20 vCPU-hours.", "These runs were for 5 cuts of its faces together."]}}